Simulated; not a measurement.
{"formula": "Y2CoGe4", "space_group": "Amm2", "property": "Bader charges", "method": {"name": "r²SCAN, with Bader's analysis of the density", "program": "our DFT code", "known_error": "In our tests on over 100 crystals, our DFT code's and VASP's mean charges of an element differed by 0.01 e in the median, and by about 0.3 e at most, in perchlorates, where our DFT code's match a calculation with all the electrons."}, "notes": ["Sites are numbered by element in the order of the structure's list, and are given only where an element's atoms differ by 0.05 e or more.", "A Bader charge is not an oxidation state: in a salt it's usually smaller, and in an alloy it also counts how the atoms share the space.", "Our own script averages the atoms' charges, and gives any maximum of the density on a bond between two like atoms of a non-metal or metalloid to those atoms.", "Electrons between the atoms, as in an electride, count as an atom's unless the density has a maximum there.", "The remaining notes are on the crystal's structure and ground state.", "r²SCAN puts the magnetic metals Cr, Fe and Co too low in energy beside many of their compounds, so one that has been made can seem unstable, most of all where that element is among its competing phases."], "structure": {"cell": {"a": 4.054, "b": 4.124, "c": 16.045}, "sites": [["Y", "2a", 0, 0, 0], ["Y", "2b", 0.5, 0, 0.2126], ["Co", "2a", 0, 0, 0.7965], ["Ge", "2a", 0, 0, 0.3637], ["Ge", "2a", 0, 0, 0.6544], ["Ge", "2b", 0.5, 0, 0.5546], ["Ge", "2b", 0.5, 0, 0.8628]], "relaxed_in": "r²SCAN", "starting_structure": "a calculated one, made by putting other elements into a structure from the Materials Project or the Crystallography Open Database and relaxing it with the learned potential PET-OMat"}, "values": {"mean_charges_e": {"Y": 1.67, "Co": -0.55, "Ge": -0.7}, "charges_of_unlike_sites_e": {"Y1": 1.64, "Y2": 1.7, "Ge1": -0.48, "Ge2": -0.93, "Ge3": -0.92, "Ge4": -0.46}, "mean_basin_volumes_Å3": {"Y": 15.5, "Co": 14.1, "Ge": 22.2}}, "ground_state": {"method": "r²SCAN", "program": "our DFT code", "energy_above_hull_meV_per_atom": 12, "magnetic_order": "none"}, "run_times": {"this_property": ["Our DFT code, r²SCAN single point with Bader charges (7 atoms, 768 k-points): 50 s on 4 vCPUs (AMD EPYC)."]}}